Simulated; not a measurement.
{"formula": "PdSiSe3", "space_group": "C2/m", "property": "electric field gradients and quadrupole couplings", "method": {"name": "r²SCAN+rVV10", "program": "dft", "known_error": "In our tests on 74 crystals, 83 quadrupole couplings of various elements lay typically 10% from the measured ones, and within 25% four times in five, though small ones can be far off."}, "notes": ["The gradients are for atoms at rest. Vzz is the tensor's principal value of largest size. A site's number counts its element's sites in the structure's order.", "The remaining notes are on the crystal's structure and ground state.", "The gap in r²SCAN+rVV10 is typically 20 to 30% too narrow, by our tests."], "caution": "The crystal's structure or ground state is in some doubt; see the notes after the results.", "values": {"sites": {"Pd": {"Vzz_1e21_V_per_m2": null}, "Si": {"Vzz_1e21_V_per_m2": -1.33, "asymmetry": 0.09}, "Se1": {"Vzz_1e21_V_per_m2": -37.0, "asymmetry": 0.47, "Vzz_axis": "at 90° to its shortest bond (to Si)"}, "Se2": {"Vzz_1e21_V_per_m2": 16.6, "asymmetry": 0.28, "Vzz_axis": "at 12° to its shortest bond (to Si)"}, "Se3": {"Vzz_1e21_V_per_m2": 16.7, "asymmetry": 0.39, "Vzz_axis": "at 14° to its shortest bond (to Si)"}}}, "structure": {"cell": {"a": 14.611, "b": 3.579, "c": 9.483, "beta": 105.62}, "sites": [["Pd", "4i", 0.1099, 0, 0.4717], ["Si", "4i", 0.4145, 0, 0.1965], ["Se", "4i", 0.1286, 0, 0.9604], ["Se", "4i", 0.321, 0, 0.3548], ["Se", "4i", 0.4242, 0, 0.7116]], "relaxed_in": "r²SCAN+rVV10", "starting_structure": "a calculated one from the Alexandria database"}, "ground_state": {"method": "r²SCAN+rVV10", "program": "dft", "energy_above_hull_meV_per_atom": 0, "magnetic_order": "none"}, "notes_on_the_results": {"notes": ["In 10²¹ V/m², Vzz comes out as −4.83 (asymmetry 0.17) at Pd. That isn't given as a value, since it's what is left of large parts that cancel, on which our codes have disagreed.", "By Löwdin's projections, Se1's p orbital along the axis of Vzz holds 1.80 electrons, and the two across it 1.31 each on average; Se2's p orbital along the axis of Vzz holds 1.29 electrons, and the two across it 1.55 each on average; Se3's p orbital along the axis of Vzz holds 1.28 electrons, and the two across it 1.54 each on average. These counts move charge from anions to cations, so they compare only between sites with like neighbours, and to about 0.03 electron. In our tests such counts followed large changes of a gradient, but not always those of about 10%.", "The remaining notes are on the crystal's structure and ground state.", "The crystal's relaxation moved far from the starting structure."]}, "run_times": {"this_property": ["r²SCAN+rVV10 single point with electric field gradients (10 atoms, 180 k-points): 10 s on 16 vCPUs (AMD EPYC).", "r²SCAN+rVV10 single point (10 atoms, 180 k-points): 11 s on 16 vCPUs (AMD EPYC).", "Together these used 5.6 vCPU-minutes."]}}